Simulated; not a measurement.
{"material": "amorphous Tb₀.₆Si₀.₄O₁.₇ on 4H-SiC", "family": "amorphous insulators on GaN and silicon carbide", "design": {"channel": "4H-SiC", "host": "Tb", "guest": "Si", "share": 0.4, "nitrogen": 0}, "what": "one periodic stack of amorphous Tb₀.₆Si₀.₄O₁.₇ and 4H-SiC(0001), with two interfaces", "formula": "Tb22C120H24O75Si135", "method": "Quenched from the melt with the learned potential PET-MAD, and partly relaxed in r²SCAN (our DFT code) with the channel's inner planes held. The barriers use this stack's line-up, HSE06 edges for the channel, and dielectric-dependent PBE0 edges for the vibrating glass. The channel is two mirrored halves, whose backs are capped with hydrogen and face each other across a gap.", "check_against_measurements": {"summary": "Barriers for holes were compared with 18 photoemission values from three groups, mostly of simple oxides on GaN. A change of insulator within one group's values was 0.63 eV off, against 1.03 eV for predicting no change, but among the metal oxides alone it was hardly better than predicting no change. Barriers for electrons failed the same check (1.6 eV off, no better than no change), and oxynitrides, the interface's own dipole and the other properties are unchecked.", "properties": {"barrier for holes": {"bar": "missed, with an error in a change of 0.63 eV, where 0.5 was allowed and predicting no change gives 1.03", "least_change_taken_as_resolved": "0.65 eV"}}, "failed": {"barrier for electrons": "an error in a change of 1.63 eV, against a bar of 0.50 and 1.60 for predicting no change"}}, "known_limit": "Against 12 measured cases on GaN and SiC, ten of this method's conduction edges were within about 0.8 eV, as often high as low. MgO's was about 3 eV too low, and that of an oxide of Al and Ti 1.5 eV too high. So a change in the barrier for electrons between insulators was no better than predicting none. Where our DFT code holds a lanthanide's 4f shell in the core, it uses pslibrary's PAW files with an added f projector. That projector was set by agreement with VASP, so a repeat in VASP isn't wholly independent.", "caveats": ["The learned potential treated Tb as Y. DFT has Tb with its 4f shell in the core, so the edges leave out any 4f levels.", "By our own rule, a cell is partly crystallised if its cations' strongest Bragg peak is over half a perfect crystal's. Glassy ones have 0.15 to 0.4 of it, and some lie between.", "The hybrid's gaps of these glasses can miss those of real films by about 2 eV either way. Silica's is 9.9 eV against a measured 8.9 (Afanas'ev and Stesmans, 2000), and MgO's barriers on GaN are 2.3 eV for holes and 0.1 for electrons, against a measured 1.2 and 2.8 (Supardan and colleagues, 2019)."], "quench_ps": 13.8, "partly_crystallised": false, "strongest_bragg_peak_of_the_cations": 0.244, "barriers_ev": {"electrons": 1.278, "holes": 2.201}, "r2scan_gap_at_one_k_point_ev": 2.7, "largest_force_left_ev_angstrom": 0.102, "structure_from_learned_potential": {"lattice_angstrom": [[9.228, 5.328, 0.0], [-9.228, 5.328, 0.0], [0.0, 0.0, 44.622]], "sites_fractional": [["Si", 0.9956, 0.494, 0.6154], ["Si", 0.1683, 0.8305, 0.6121], ["Si", 0.996, 0.9995, 0.6141], ["Si", 0.1647, 0.3275, 0.614], ["Si", 0.3294, 0.6617, 0.6133], ["Si", 0.3289, 0.1606, 0.6132], ["Si", 0.4965, 0.4948, 0.6162], ["Si", 0.6652, 0.8299, 0.6115], ["Si", 0.4977, 0.9964, 0.6141], ["Si", 0.6612, 0.3313, 0.6186], ["Si", 0.8319, 0.6649, 0.6167], ["Si", 0.8322, 0.1655, 0.6126], ["C", 0.1634, 0.6617, 0.5997], ["C", 0.3336, 0.9959, 0.599], ["C", 0.1622, 0.1614, 0.5995], ["C", 0.332, 0.4976, 0.6007], ["C", 0.497, 0.8297, 0.5999], ["C", 0.4976, 0.3305, 0.6008], ["C", 0.6648, 0.6623, 0.6008], ["C", 0.8314, 0.9979, 0.5986], ["C", 0.6633, 0.1653, 0.6017], ["C", 0.8294, 0.4972, 0.6022], ["C", 0.9997, 0.8325, 0.6017], ["C", 0.9985, 0.3307, 0.5997], ["Si", 0.1658, 0.6653, 0.5575], ["Si", 0.3338, 0.9995, 0.5571], ["Si", 0.1655, 0.1657, 0.5575], ["Si", 0.3334, 0.4996, 0.558], ["Si", 0.4992, 0.8328, 0.5574], ["Si", 0.5003, 0.3335, 0.5585], ["Si", 0.6663, 0.665, 0.5581], ["Si", 0.8337, 0.0001, 0.5569], ["Si", 0.6656, 0.1671, 0.5583], ["Si", 0.8318, 0.4991, 0.559], ["Si", 0.9998, 0.8332, 0.5581], ["Si", 0.9997, 0.3331, 0.5577], ["C", 0.1667, 0.5, 0.5437], ["C", 0.3333, 0.8333, 0.5437], ["C", 0.1667, 1.0, 0.5437], ["C", 0.3333, 0.3333, 0.5437], ["C", 0.5, 0.6667, 0.5437], ["C", 0.5, 0.1667, 0.5437], ["C", 0.6667, 0.5, 0.5437], ["C", 0.8333, 0.8333, 0.5437], ["C", 0.6667, 1.0, 0.5437], ["C", 0.8333, 0.3333, 0.5437], ["C", 0.0, 0.6667, 0.5437], ["C", 0.0, 0.1667, 0.5437], ["Si", 0.1667, 0.5, 0.5013], ["Si", 0.3333, 0.8333, 0.5013], ["Si", 0.1667, 1.0, 0.5013], ["Si", 0.3333, 0.3333, 0.5013], ["Si", 0.5, 0.6667, 0.5013], ["Si", 0.5, 0.1667, 0.5013], ["Si", 0.6667, 0.5, 0.5013], ["Si", 0.8333, 0.8333, 0.5013], ["Si", 0.6667, 1.0, 0.5013], ["Si", 0.8333, 0.3333, 0.5013], ["Si", 0.0, 0.6667, 0.5013], ["Si", 0.0, 0.1667, 0.5013], ["C", 0.1667, 0.6667, 0.4872], ["C", 0.3333, 0.0, 0.4872], ["C", 0.1667, 0.1667, 0.4872], ["C", 0.3333, 0.5, 0.4872], ["C", 0.5, 0.8333, 0.4872], ["C", 0.5, 0.3333, 0.4872], ["C", 0.6667, 0.6667, 0.4872], ["C", 0.8333, 0.0, 0.4872], ["C", 0.6667, 0.1667, 0.4872], ["C", 0.8333, 0.5, 0.4872], ["C", 0.0, 0.8333, 0.4872], ["C", 0.0, 0.3333, 0.4872], ["Si", 0.1667, 0.6667, 0.4449], ["Si", 0.3333, 0.0, 0.4449], ["Si", 0.1667, 0.1667, 0.4449], ["Si", 0.3333, 0.5, 0.4449], ["Si", 0.5, 0.8333, 0.4449], ["Si", 0.5, 0.3333, 0.4449], ["Si", 0.6667, 0.6667, 0.4449], ["Si", 0.8333, 0.0, 0.4449], ["Si", 0.6667, 0.1667, 0.4449], ["Si", 0.8333, 0.5, 0.4449], ["Si", 0.0, 0.8333, 0.4449], ["Si", 0.0, 0.3333, 0.4449], ["C", 1.0, 0.5, 0.4309], ["C", 0.1667, 0.8333, 0.4309], ["C", 0.0, 0.0, 0.4309], ["C", 0.1667, 0.3333, 0.4309], ["C", 0.3333, 0.6667, 0.4309], ["C", 0.3333, 0.1667, 0.4309], ["C", 0.5, 0.5, 0.4309], ["C", 0.6667, 0.8333, 0.4309], ["C", 0.5, 1.0, 0.4309], ["C", 0.6667, 0.3333, 0.4309], ["C", 0.8333, 0.6667, 0.4309], ["C", 0.8333, 0.1667, 0.4309], ["Si", 1.0, 0.5, 0.3884], ["Si", 0.1667, 0.8333, 0.3884], ["Si", 0.0, 0.0, 0.3884], ["Si", 0.1667, 0.3333, 0.3884], ["Si", 0.3333, 0.6667, 0.3884], ["Si", 0.3333, 0.1667, 0.3884], ["Si", 0.5, 0.5, 0.3884], ["Si", 0.6667, 0.8333, 0.3884], ["Si", 0.5, 1.0, 0.3884], ["Si", 0.6667, 0.3333, 0.3884], ["Si", 0.8333, 0.6667, 0.3884], ["Si", 0.8333, 0.1667, 0.3884], ["C", 0.1667, 0.6667, 0.3743], ["C", 0.3333, 0.0, 0.3743], ["C", 0.1667, 0.1667, 0.3743], ["C", 0.3333, 0.5, 0.3743], ["C", 0.5, 0.8333, 0.3743], ["C", 0.5, 0.3333, 0.3743], ["C", 0.6667, 0.6667, 0.3743], ["C", 0.8333, 0.0, 0.3743], ["C", 0.6667, 0.1667, 0.3743], ["C", 0.8333, 0.5, 0.3743], ["C", 0.0, 0.8333, 0.3743], ["C", 0.0, 0.3333, 0.3743], ["H", 0.1667, 0.6667, 0.3503], ["H", 0.3333, 0.0, 0.3503], ["H", 0.1667, 0.1667, 0.3503], ["H", 0.3333, 0.5, 0.3503], ["H", 0.5, 0.8333, 0.3503], ["H", 0.5, 0.3333, 0.3503], ["H", 0.6667, 0.6667, 0.3503], ["H", 0.8333, 0.0, 0.3503], ["H", 0.6667, 0.1667, 0.3503], ["H", 0.8333, 0.5, 0.3503], ["H", 0.0, 0.8333, 0.3503], ["H", 0.0, 0.3333, 0.3503], ["Si", 0.0045, 0.5064, 0.9995], ["Si", 0.1731, 0.8397, 0.9995], ["Si", 0.0024, 0.0054, 0.9985], ["Si", 0.1709, 0.3394, 0.9987], ["Si", 0.3369, 0.672, 0.0008], ["Si", 0.3355, 0.1764, 0.0018], ["Si", 0.5018, 0.5058, 0.0025], ["Si", 0.6581, 0.8336, 0.9995], ["Si", 0.5, 0.0084, 0.0009], ["Si", 0.6665, 0.3415, 0.0011], ["Si", 0.8361, 0.6763, 0.9998], ["Si", 0.8344, 0.171, 0.9987], ["C", 0.17, 0.6721, 0.014], ["C", 0.3342, 0.0074, 0.0145], ["C", 0.1663, 0.171, 0.0138], ["C", 0.3346, 0.5049, 0.0147], ["C", 0.4995, 0.8404, 0.0146], ["C", 0.5012, 0.3387, 0.0162], ["C", 0.6682, 0.6734, 0.0143], ["C", 0.8313, 0.0009, 0.0121], ["C", 0.669, 0.1735, 0.0133], ["C", 0.836, 0.5067, 0.0133], ["C", 0.0052, 0.8399, 0.0132], ["C", 0.0016, 0.3369, 0.013], ["Si", 0.1671, 0.6675, 0.0564], ["Si", 0.3331, 0.001, 0.0568], ["Si", 0.1662, 0.1671, 0.0563], ["Si", 0.3329, 0.5004, 0.0567], ["Si", 0.5001, 0.8345, 0.0568], ["Si", 0.5, 0.334, 0.0576], ["Si", 0.6672, 0.6682, 0.0566], ["Si", 0.833, 0.0, 0.0556], ["Si", 0.6674, 0.1679, 0.0563], ["Si", 0.8339, 0.5012, 0.0561], ["Si", 0.0012, 0.8346, 0.056], ["Si", 0.0002, 0.3337, 0.0558], ["C", 0.1667, 0.5, 0.0704], ["C", 0.3333, 0.8333, 0.0704], ["C", 0.1667, 1.0, 0.0704], ["C", 0.3333, 0.3333, 0.0704], ["C", 0.5, 0.6667, 0.0704], ["C", 0.5, 0.1667, 0.0704], ["C", 0.6667, 0.5, 0.0704], ["C", 0.8333, 0.8333, 0.0704], ["C", 0.6667, 1.0, 0.0704], ["C", 0.8333, 0.3333, 0.0704], ["C", 0.0, 0.6667, 0.0704], ["C", 0.0, 0.1667, 0.0704], ["Si", 0.1667, 0.5, 0.1129], ["Si", 0.3333, 0.8333, 0.1129], ["Si", 0.1667, 1.0, 0.1129], ["Si", 0.3333, 0.3333, 0.1129], ["Si", 0.5, 0.6667, 0.1129], ["Si", 0.5, 0.1667, 0.1129], ["Si", 0.6667, 0.5, 0.1129], ["Si", 0.8333, 0.8333, 0.1129], ["Si", 0.6667, 1.0, 0.1129], ["Si", 0.8333, 0.3333, 0.1129], ["Si", 0.0, 0.6667, 0.1129], ["Si", 0.0, 0.1667, 0.1129], ["C", 0.1667, 0.6667, 0.127], ["C", 0.3333, 0.0, 0.127], ["C", 0.1667, 0.1667, 0.127], ["C", 0.3333, 0.5, 0.127], ["C", 0.5, 0.8333, 0.127], ["C", 0.5, 0.3333, 0.127], ["C", 0.6667, 0.6667, 0.127], ["C", 0.8333, 0.0, 0.127], ["C", 0.6667, 0.1667, 0.127], ["C", 0.8333, 0.5, 0.127], ["C", 0.0, 0.8333, 0.127], ["C", 0.0, 0.3333, 0.127], ["Si", 0.1667, 0.6667, 0.1693], ["Si", 0.3333, 0.0, 0.1693], ["Si", 0.1667, 0.1667, 0.1693], ["Si", 0.3333, 0.5, 0.1693], ["Si", 0.5, 0.8333, 0.1693], ["Si", 0.5, 0.3333, 0.1693], ["Si", 0.6667, 0.6667, 0.1693], ["Si", 0.8333, 0.0, 0.1693], ["Si", 0.6667, 0.1667, 0.1693], ["Si", 0.8333, 0.5, 0.1693], ["Si", 0.0, 0.8333, 0.1693], ["Si", 0.0, 0.3333, 0.1693], ["C", 1.0, 0.5, 0.1833], ["C", 0.1667, 0.8333, 0.1833], ["C", 0.0, 0.0, 0.1833], ["C", 0.1667, 0.3333, 0.1833], ["C", 0.3333, 0.6667, 0.1833], ["C", 0.3333, 0.1667, 0.1833], ["C", 0.5, 0.5, 0.1833], ["C", 0.6667, 0.8333, 0.1833], ["C", 0.5, 1.0, 0.1833], ["C", 0.6667, 0.3333, 0.1833], ["C", 0.8333, 0.6667, 0.1833], ["C", 0.8333, 0.1667, 0.1833], ["Si", 1.0, 0.5, 0.2257], ["Si", 0.1667, 0.8333, 0.2257], ["Si", 0.0, 0.0, 0.2257], ["Si", 0.1667, 0.3333, 0.2257], ["Si", 0.3333, 0.6667, 0.2257], ["Si", 0.3333, 0.1667, 0.2257], ["Si", 0.5, 0.5, 0.2257], ["Si", 0.6667, 0.8333, 0.2257], ["Si", 0.5, 1.0, 0.2257], ["Si", 0.6667, 0.3333, 0.2257], ["Si", 0.8333, 0.6667, 0.2257], ["Si", 0.8333, 0.1667, 0.2257], ["C", 0.1667, 0.6667, 0.2398], ["C", 0.3333, 0.0, 0.2398], ["C", 0.1667, 0.1667, 0.2398], ["C", 0.3333, 0.5, 0.2398], ["C", 0.5, 0.8333, 0.2398], ["C", 0.5, 0.3333, 0.2398], ["C", 0.6667, 0.6667, 0.2398], ["C", 0.8333, 0.0, 0.2398], ["C", 0.6667, 0.1667, 0.2398], ["C", 0.8333, 0.5, 0.2398], ["C", 0.0, 0.8333, 0.2398], ["C", 0.0, 0.3333, 0.2398], ["H", 0.1667, 0.6667, 0.2638], ["H", 0.3333, 0.0, 0.2638], ["H", 0.1667, 0.1667, 0.2638], ["H", 0.3333, 0.5, 0.2638], ["H", 0.5, 0.8333, 0.2638], ["H", 0.5, 0.3333, 0.2638], ["H", 0.6667, 0.6667, 0.2638], ["H", 0.8333, 0.0, 0.2638], ["H", 0.6667, 0.1667, 0.2638], ["H", 0.8333, 0.5, 0.2638], ["H", 0.0, 0.8333, 0.2638], ["H", 0.0, 0.3333, 0.2638], ["O", 0.3245, 0.6773, 0.6516], ["Tb", 0.5643, 0.5856, 0.8869], ["O", 0.8294, 0.1453, 0.6494], ["Tb", 0.1265, 0.4362, 0.6815], ["O", 0.1745, 0.728, 0.7569], ["Si", 0.1903, 0.1469, 0.7277], ["O", 0.8091, 0.1086, 0.8466], ["O", 0.4195, 0.5109, 0.846], ["O", 0.8072, 0.3447, 0.9213], ["O", 0.1786, 0.4763, 0.8697], ["O", 0.476, 0.9671, 0.652], ["O", 0.2769, 0.3158, 0.7145], ["Tb", 0.5795, 0.9941, 0.7192], ["O", 0.2688, 0.5324, 0.7824], ["O", 0.3158, 0.1391, 0.6483], ["O", 0.795, 0.3268, 0.8626], ["Tb", 0.3864, 0.8597, 0.8708], ["Tb", 0.4429, 0.275, 0.6835], ["O", 0.6398, 0.2443, 0.8115], ["O", 0.5633, 0.1895, 0.717], ["O", 0.3502, 0.6763, 0.9641], ["O", 0.9462, 0.3024, 0.7119], ["O", 0.0059, 0.0115, 0.9617], ["O", 0.4931, 0.4026, 0.7769], ["O", 0.246, 0.2635, 0.876], ["Tb", 0.7788, 0.8441, 0.7518], ["O", 0.3159, 0.9804, 0.8014], ["O", 0.0039, 0.4324, 0.8089], ["Si", 0.1967, 0.9077, 0.8273], ["O", 0.0192, 0.2818, 0.9179], ["O", 0.4978, 0.4954, 0.6527], ["O", 0.7662, 0.979, 0.6972], ["O", 0.813, 0.4024, 0.7568], ["O", 0.0158, 0.096, 0.7306], ["Tb", 0.0248, 0.5405, 0.8559], ["Si", 0.7296, 0.1502, 0.872], ["O", 0.3294, 0.0396, 0.9179], ["O", 0.354, 0.207, 0.9645], ["O", 0.188, 0.8267, 0.65], ["Tb", 0.4133, 0.508, 0.7454], ["O", 0.798, 0.6854, 0.7787], ["Si", 0.4843, 0.7426, 0.9353], ["Tb", 0.1441, 0.1701, 0.9261], ["O", 0.3256, 0.83, 0.701], ["O", 0.493, 0.3618, 0.9157], ["O", 0.2053, 0.0437, 0.7034], ["O", 0.6116, 0.8005, 0.908], ["Tb", 0.8808, 0.564, 0.9295], ["O", 0.8394, 0.683, 0.6532], ["Tb", 0.6128, 0.5541, 0.8098], ["Tb", 0.3605, 0.7918, 0.7891], ["Tb", 0.6563, 0.666, 0.6859], ["O", 0.8553, 0.7748, 0.7138], ["O", 0.7832, 0.089, 0.7496], ["Tb", 0.0296, 0.8391, 0.685], ["O", 0.0171, 0.5191, 0.9633], ["O", 0.2013, 0.8516, 0.9625], ["O", 0.6793, 0.8472, 0.6486], ["Si", 0.1918, 0.6866, 0.7229], ["O", 0.8259, 0.1634, 0.962], ["O", 0.2725, 0.9768, 0.8595], ["O", 0.605, 0.4707, 0.7096], ["O", 0.6446, 0.353, 0.9644], ["Si", 0.3483, 0.9386, 0.9417], ["O", 0.1599, 0.3131, 0.8228], ["O", 0.0256, 0.2761, 0.7701], ["O", 0.8396, 0.6928, 0.9636], ["O", 0.9797, 0.9973, 0.8973], ["O", 0.569, 0.7254, 0.7272], ["Tb", 0.4149, 0.1909, 0.8794], ["O", 0.0429, 0.6386, 0.7051], ["Si", 0.6363, 0.8332, 0.818], ["O", 0.7585, 0.0987, 0.9042], ["O", 0.488, 0.0138, 0.9643], ["Si", 0.1267, 0.3979, 0.7957], ["Si", 0.3297, 0.8254, 0.6642], ["O", 0.2545, 0.1402, 0.7592], ["Tb", 0.9222, 0.9726, 0.8504], ["O", 0.5096, 0.9814, 0.7643], ["Si", 0.2533, 0.3916, 0.854], ["Tb", 0.8206, 0.851, 0.9296], ["Tb", 0.7947, 0.1793, 0.7953], ["Si", 0.7037, 0.3649, 0.8377], ["O", 0.0728, 0.6253, 0.9008], ["O", 0.51, 0.862, 0.8312], ["O", 0.6497, 0.325, 0.655], ["Tb", 0.169, 0.5125, 0.9277], ["O", 0.1692, 0.3211, 0.6497], ["O", 0.1859, 0.7428, 0.8306], ["O", 0.2502, 0.574, 0.7205], ["O", 0.5545, 0.7185, 0.7907], ["O", 0.5781, 0.3854, 0.8529], ["O", 0.6973, 0.7676, 0.8441], ["Si", 0.8537, 0.2284, 0.9281], ["Tb", 0.7738, 0.4037, 0.7099], ["O", 0.5564, 0.0881, 0.8712], ["O", 0.7803, 0.6622, 0.903], ["Tb", 0.4625, 0.1754, 0.7705], ["O", 0.7816, 0.9618, 0.8018], ["O", 0.3946, 0.8332, 0.9217], ["Tb", 0.9376, 0.5962, 0.7797], ["O", 0.0013, 0.4867, 0.6512], ["O", 0.5063, 0.4958, 0.9658], ["O", 0.1831, 0.3438, 0.9626], ["O", 0.3949, 0.5817, 0.918], ["Si", 0.5006, 0.3531, 0.9512], ["O", 0.8222, 0.5261, 0.8261], ["Si", 0.9457, 0.198, 0.7375], ["O", 0.043, 0.8972, 0.8249], ["O", 0.6266, 0.8148, 0.9623], ["O", 0.9632, 0.9917, 0.6522], ["Si", 0.8157, 0.9987, 0.6635]]}, "structure_after_r2scan": {"lattice_angstrom": [[9.228, 5.328, 0.0], [-9.228, 5.328, 0.0], [0.0, 0.0, 44.622]], "sites_fractional": [["Si", 0.9954, 0.4934, 0.615], ["Si", 0.1696, 0.83, 0.6119], ["Si", 0.9978, 0.9989, 0.6136], ["Si", 0.1655, 0.3274, 0.614], ["Si", 0.33, 0.6611, 0.6128], ["Si", 0.3285, 0.1599, 0.613], ["Si", 0.4968, 0.4939, 0.6161], ["Si", 0.6656, 0.8298, 0.6114], ["Si", 0.4984, 0.9961, 0.6136], ["Si", 0.6618, 0.3306, 0.6182], ["Si", 0.8329, 0.6642, 0.6163], ["Si", 0.8329, 0.1647, 0.6127], ["C", 0.1637, 0.6611, 0.5995], ["C", 0.3341, 0.9958, 0.5988], ["C", 0.1629, 0.1617, 0.5992], ["C", 0.3325, 0.4971, 0.6006], ["C", 0.4978, 0.8293, 0.5997], ["C", 0.4977, 0.3297, 0.6008], ["C", 0.6655, 0.6623, 0.6008], ["C", 0.8322, 0.9975, 0.5986], ["C", 0.6646, 0.1649, 0.6017], ["C", 0.8296, 0.4966, 0.6018], ["C", 0.001, 0.8319, 0.6015], ["C", 0.9987, 0.3299, 0.5997], ["Si", 0.1657, 0.6651, 0.5575], ["Si", 0.3339, 0.9995, 0.5572], ["Si", 0.1655, 0.1657, 0.5575], ["Si", 0.3334, 0.4995, 0.558], ["Si", 0.4993, 0.8325, 0.5573], ["Si", 0.5003, 0.3333, 0.5585], ["Si", 0.6663, 0.6648, 0.5582], ["Si", 0.8338, 0.0001, 0.557], ["Si", 0.6659, 0.167, 0.5584], ["Si", 0.8318, 0.499, 0.5589], ["Si", 0.0002, 0.8331, 0.5581], ["Si", 0.9997, 0.3328, 0.5578], ["C", 0.1667, 0.5, 0.5437], ["C", 0.3333, 0.8333, 0.5437], ["C", 0.1667, 1.0, 0.5437], ["C", 0.3333, 0.3333, 0.5437], ["C", 0.5, 0.6667, 0.5437], ["C", 0.5, 0.1667, 0.5437], ["C", 0.6667, 0.5, 0.5437], ["C", 0.8333, 0.8333, 0.5437], ["C", 0.6667, 1.0, 0.5437], ["C", 0.8333, 0.3333, 0.5437], ["C", 0.0, 0.6667, 0.5437], ["C", 0.0, 0.1667, 0.5437], ["Si", 0.1667, 0.5, 0.5013], ["Si", 0.3333, 0.8333, 0.5013], ["Si", 0.1667, 1.0, 0.5013], ["Si", 0.3333, 0.3333, 0.5013], ["Si", 0.5, 0.6667, 0.5013], ["Si", 0.5, 0.1667, 0.5013], ["Si", 0.6667, 0.5, 0.5013], ["Si", 0.8333, 0.8333, 0.5013], ["Si", 0.6667, 1.0, 0.5013], ["Si", 0.8333, 0.3333, 0.5013], ["Si", 0.0, 0.6667, 0.5013], ["Si", 0.0, 0.1667, 0.5013], ["C", 0.1667, 0.6667, 0.4872], ["C", 0.3333, 0.0, 0.4872], ["C", 0.1667, 0.1667, 0.4872], ["C", 0.3333, 0.5, 0.4872], ["C", 0.5, 0.8333, 0.4872], ["C", 0.5, 0.3333, 0.4872], ["C", 0.6667, 0.6667, 0.4872], ["C", 0.8333, 0.0, 0.4872], ["C", 0.6667, 0.1667, 0.4872], ["C", 0.8333, 0.5, 0.4872], ["C", 0.0, 0.8333, 0.4872], ["C", 0.0, 0.3333, 0.4872], ["Si", 0.1667, 0.6667, 0.4449], ["Si", 0.3333, 0.0, 0.4449], ["Si", 0.1667, 0.1667, 0.4449], ["Si", 0.3333, 0.5, 0.4449], ["Si", 0.5, 0.8333, 0.4449], ["Si", 0.5, 0.3333, 0.4449], ["Si", 0.6667, 0.6667, 0.4449], ["Si", 0.8333, 0.0, 0.4449], ["Si", 0.6667, 0.1667, 0.4449], ["Si", 0.8333, 0.5, 0.4449], ["Si", 0.0, 0.8333, 0.4449], ["Si", 0.0, 0.3333, 0.4449], ["C", 1.0, 0.5, 0.4309], ["C", 0.1667, 0.8333, 0.4309], ["C", 0.0, 0.0, 0.4309], ["C", 0.1667, 0.3333, 0.4309], ["C", 0.3333, 0.6667, 0.4309], ["C", 0.3333, 0.1667, 0.4309], ["C", 0.5, 0.5, 0.4309], ["C", 0.6667, 0.8333, 0.4309], ["C", 0.5, 1.0, 0.4309], ["C", 0.6667, 0.3333, 0.4309], ["C", 0.8333, 0.6667, 0.4309], ["C", 0.8333, 0.1667, 0.4309], ["Si", 1.0, 0.5, 0.3884], ["Si", 0.1667, 0.8333, 0.3884], ["Si", 0.0, 0.0, 0.3884], ["Si", 0.1667, 0.3333, 0.3884], ["Si", 0.3333, 0.6667, 0.3884], ["Si", 0.3333, 0.1667, 0.3884], ["Si", 0.5, 0.5, 0.3884], ["Si", 0.6667, 0.8333, 0.3884], ["Si", 0.5, 1.0, 0.3884], ["Si", 0.6667, 0.3333, 0.3884], ["Si", 0.8333, 0.6667, 0.3884], ["Si", 0.8333, 0.1667, 0.3884], ["C", 0.1667, 0.6667, 0.3743], ["C", 0.3333, 0.0, 0.3743], ["C", 0.1667, 0.1667, 0.3743], ["C", 0.3333, 0.5, 0.3743], ["C", 0.5, 0.8333, 0.3743], ["C", 0.5, 0.3333, 0.3743], ["C", 0.6667, 0.6667, 0.3743], ["C", 0.8333, 0.0, 0.3743], ["C", 0.6667, 0.1667, 0.3743], ["C", 0.8333, 0.5, 0.3743], ["C", 0.0, 0.8333, 0.3743], ["C", 0.0, 0.3333, 0.3743], ["H", 0.1667, 0.6667, 0.3503], ["H", 0.3333, 0.0, 0.3503], ["H", 0.1667, 0.1667, 0.3503], ["H", 0.3333, 0.5, 0.3503], ["H", 0.5, 0.8333, 0.3503], ["H", 0.5, 0.3333, 0.3503], ["H", 0.6667, 0.6667, 0.3503], ["H", 0.8333, 0.0, 0.3503], ["H", 0.6667, 0.1667, 0.3503], ["H", 0.8333, 0.5, 0.3503], ["H", 0.0, 0.8333, 0.3503], ["H", 0.0, 0.3333, 0.3503], ["Si", 0.0032, 0.5034, 0.9996], ["Si", 0.172, 0.8371, 0.9997], ["Si", 0.0021, 0.0031, 0.9985], ["Si", 0.1704, 0.3368, 0.999], ["Si", 0.3361, 0.6694, 0.0009], ["Si", 0.335, 0.174, 0.0022], ["Si", 0.5017, 0.5037, 0.0024], ["Si", 0.6579, 0.8317, 0.9993], ["Si", 0.4993, 0.0061, 0.0008], ["Si", 0.6667, 0.3391, 0.0013], ["Si", 0.8358, 0.6739, 0.9994], ["Si", 0.8344, 0.1687, 0.9991], ["C", 0.1691, 0.6696, 0.014], ["C", 0.3337, 0.0053, 0.0146], ["C", 0.1661, 0.1688, 0.014], ["C", 0.3347, 0.503, 0.0147], ["C", 0.4992, 0.8386, 0.0144], ["C", 0.5014, 0.337, 0.0162], ["C", 0.6679, 0.6716, 0.0141], ["C", 0.831, 0.999, 0.0122], ["C", 0.6687, 0.1712, 0.0133], ["C", 0.8354, 0.5048, 0.0133], ["C", 0.0044, 0.8377, 0.0132], ["C", 0.0011, 0.3348, 0.0132], ["Si", 0.167, 0.667, 0.0563], ["Si", 0.3329, 0.0006, 0.0567], ["Si", 0.166, 0.1667, 0.0563], ["Si", 0.333, 0.5001, 0.0566], ["Si", 0.5, 0.8342, 0.0566], ["Si", 0.5001, 0.3337, 0.0575], ["Si", 0.6671, 0.6679, 0.0564], ["Si", 0.8327, 0.9993, 0.0556], ["Si", 0.6672, 0.1675, 0.0562], ["Si", 0.8338, 0.5009, 0.0561], ["Si", 0.0011, 0.8342, 0.0559], ["Si", 0.0002, 0.3334, 0.0558], ["C", 0.1667, 0.5, 0.0704], ["C", 0.3333, 0.8333, 0.0704], ["C", 0.1667, 1.0, 0.0704], ["C", 0.3333, 0.3333, 0.0704], ["C", 0.5, 0.6667, 0.0704], ["C", 0.5, 0.1667, 0.0704], ["C", 0.6667, 0.5, 0.0704], ["C", 0.8333, 0.8333, 0.0704], ["C", 0.6667, 1.0, 0.0704], ["C", 0.8333, 0.3333, 0.0704], ["C", 0.0, 0.6667, 0.0704], ["C", 0.0, 0.1667, 0.0704], ["Si", 0.1667, 0.5, 0.1129], ["Si", 0.3333, 0.8333, 0.1129], ["Si", 0.1667, 1.0, 0.1129], ["Si", 0.3333, 0.3333, 0.1129], ["Si", 0.5, 0.6667, 0.1129], ["Si", 0.5, 0.1667, 0.1129], ["Si", 0.6667, 0.5, 0.1129], ["Si", 0.8333, 0.8333, 0.1129], ["Si", 0.6667, 1.0, 0.1129], ["Si", 0.8333, 0.3333, 0.1129], ["Si", 0.0, 0.6667, 0.1129], ["Si", 0.0, 0.1667, 0.1129], ["C", 0.1667, 0.6667, 0.127], ["C", 0.3333, 0.0, 0.127], ["C", 0.1667, 0.1667, 0.127], ["C", 0.3333, 0.5, 0.127], ["C", 0.5, 0.8333, 0.127], ["C", 0.5, 0.3333, 0.127], ["C", 0.6667, 0.6667, 0.127], ["C", 0.8333, 0.0, 0.127], ["C", 0.6667, 0.1667, 0.127], ["C", 0.8333, 0.5, 0.127], ["C", 0.0, 0.8333, 0.127], ["C", 0.0, 0.3333, 0.127], ["Si", 0.1667, 0.6667, 0.1693], ["Si", 0.3333, 0.0, 0.1693], ["Si", 0.1667, 0.1667, 0.1693], ["Si", 0.3333, 0.5, 0.1693], ["Si", 0.5, 0.8333, 0.1693], ["Si", 0.5, 0.3333, 0.1693], ["Si", 0.6667, 0.6667, 0.1693], ["Si", 0.8333, 0.0, 0.1693], ["Si", 0.6667, 0.1667, 0.1693], ["Si", 0.8333, 0.5, 0.1693], ["Si", 0.0, 0.8333, 0.1693], ["Si", 0.0, 0.3333, 0.1693], ["C", 1.0, 0.5, 0.1833], ["C", 0.1667, 0.8333, 0.1833], ["C", 0.0, 0.0, 0.1833], ["C", 0.1667, 0.3333, 0.1833], ["C", 0.3333, 0.6667, 0.1833], ["C", 0.3333, 0.1667, 0.1833], ["C", 0.5, 0.5, 0.1833], ["C", 0.6667, 0.8333, 0.1833], ["C", 0.5, 1.0, 0.1833], ["C", 0.6667, 0.3333, 0.1833], ["C", 0.8333, 0.6667, 0.1833], ["C", 0.8333, 0.1667, 0.1833], ["Si", 1.0, 0.5, 0.2257], ["Si", 0.1667, 0.8333, 0.2257], ["Si", 0.0, 0.0, 0.2257], ["Si", 0.1667, 0.3333, 0.2257], ["Si", 0.3333, 0.6667, 0.2257], ["Si", 0.3333, 0.1667, 0.2257], ["Si", 0.5, 0.5, 0.2257], ["Si", 0.6667, 0.8333, 0.2257], ["Si", 0.5, 1.0, 0.2257], ["Si", 0.6667, 0.3333, 0.2257], ["Si", 0.8333, 0.6667, 0.2257], ["Si", 0.8333, 0.1667, 0.2257], ["C", 0.1667, 0.6667, 0.2398], ["C", 0.3333, 0.0, 0.2398], ["C", 0.1667, 0.1667, 0.2398], ["C", 0.3333, 0.5, 0.2398], ["C", 0.5, 0.8333, 0.2398], ["C", 0.5, 0.3333, 0.2398], ["C", 0.6667, 0.6667, 0.2398], ["C", 0.8333, 0.0, 0.2398], ["C", 0.6667, 0.1667, 0.2398], ["C", 0.8333, 0.5, 0.2398], ["C", 0.0, 0.8333, 0.2398], ["C", 0.0, 0.3333, 0.2398], ["H", 0.1667, 0.6667, 0.2638], ["H", 0.3333, 0.0, 0.2638], ["H", 0.1667, 0.1667, 0.2638], ["H", 0.3333, 0.5, 0.2638], ["H", 0.5, 0.8333, 0.2638], ["H", 0.5, 0.3333, 0.2638], ["H", 0.6667, 0.6667, 0.2638], ["H", 0.8333, 0.0, 0.2638], ["H", 0.6667, 0.1667, 0.2638], ["H", 0.8333, 0.5, 0.2638], ["H", 0.0, 0.8333, 0.2638], ["H", 0.0, 0.3333, 0.2638], ["O", 0.3271, 0.6769, 0.6512], ["Tb", 0.5619, 0.5736, 0.8871], ["O", 0.8313, 0.1438, 0.6497], ["Tb", 0.1234, 0.4364, 0.6811], ["O", 0.1874, 0.7249, 0.7566], ["Si", 0.1962, 0.1335, 0.729], ["O", 0.8205, 0.0926, 0.8473], ["O", 0.4267, 0.5, 0.8448], ["O", 0.7988, 0.3255, 0.9203], ["O", 0.187, 0.4636, 0.8693], ["O", 0.4783, 0.9675, 0.6516], ["O", 0.2825, 0.3022, 0.7165], ["Tb", 0.5907, 0.9894, 0.7187], ["O", 0.2791, 0.5225, 0.7818], ["O", 0.3117, 0.1355, 0.648], ["O", 0.808, 0.3123, 0.8618], ["Tb", 0.4102, 0.8436, 0.8707], ["Tb", 0.4428, 0.2658, 0.6835], ["O", 0.6505, 0.2346, 0.8112], ["O", 0.5712, 0.1872, 0.7171], ["O", 0.349, 0.6716, 0.9642], ["O", 0.9515, 0.2907, 0.7118], ["O", 0.0056, 0.0075, 0.9617], ["O", 0.5004, 0.3897, 0.7763], ["O", 0.2554, 0.2515, 0.8746], ["Tb", 0.7869, 0.8353, 0.752], ["O", 0.3324, 0.9706, 0.8028], ["O", 0.0127, 0.4189, 0.8083], ["Si", 0.2141, 0.8912, 0.8286], ["O", 0.0215, 0.2737, 0.9181], ["O", 0.4986, 0.4934, 0.6525], ["O", 0.7796, 0.9737, 0.6973], ["O", 0.8245, 0.4048, 0.756], ["O", 0.0204, 0.081, 0.7309], ["Tb", 0.0348, 0.5313, 0.8558], ["Si", 0.7425, 0.1373, 0.8725], ["O", 0.3251, 0.039, 0.9195], ["O", 0.3542, 0.205, 0.9649], ["O", 0.1919, 0.8255, 0.6498], ["Tb", 0.4271, 0.5004, 0.7443], ["O", 0.8067, 0.6758, 0.7791], ["Si", 0.4823, 0.7382, 0.9355], ["Tb", 0.1524, 0.1624, 0.9266], ["O", 0.3347, 0.8288, 0.7006], ["O", 0.4951, 0.3559, 0.9158], ["O", 0.2142, 0.0353, 0.7038], ["O", 0.6035, 0.7954, 0.9065], ["Tb", 0.8717, 0.5483, 0.9293], ["O", 0.8413, 0.6819, 0.6529], ["Tb", 0.6215, 0.5386, 0.8099], ["Tb", 0.3749, 0.7795, 0.7887], ["Tb", 0.6591, 0.6648, 0.6851], ["O", 0.8575, 0.7547, 0.7142], ["O", 0.7912, 0.0805, 0.7502], ["Tb", 0.0334, 0.8335, 0.6847], ["O", 0.012, 0.5106, 0.9634], ["O", 0.1991, 0.8461, 0.9628], ["O", 0.681, 0.8487, 0.6486], ["Si", 0.2046, 0.6848, 0.7226], ["O", 0.8266, 0.158, 0.9625], ["O", 0.287, 0.9565, 0.8612], ["O", 0.5997, 0.4674, 0.7102], ["O", 0.6461, 0.3497, 0.9643], ["Si", 0.3453, 0.9345, 0.942], ["O", 0.1691, 0.3008, 0.8217], ["O", 0.0369, 0.2662, 0.7692], ["O", 0.839, 0.688, 0.9632], ["O", 0.9898, 0.9877, 0.8977], ["O", 0.5777, 0.7271, 0.727], ["Tb", 0.4227, 0.1773, 0.8797], ["O", 0.0564, 0.6351, 0.7042], ["Si", 0.654, 0.8237, 0.8175], ["O", 0.769, 0.0838, 0.9049], ["O", 0.4858, 0.011, 0.9642], ["Si", 0.1369, 0.3875, 0.7948], ["Si", 0.334, 0.8251, 0.6639], ["O", 0.255, 0.1185, 0.7605], ["Tb", 0.9369, 0.956, 0.8506], ["O", 0.5177, 0.9705, 0.7633], ["Si", 0.2605, 0.3789, 0.8529], ["Tb", 0.8199, 0.8477, 0.9291], ["Tb", 0.8094, 0.169, 0.7968], ["Si", 0.7142, 0.3525, 0.8379], ["O", 0.0639, 0.6059, 0.9013], ["O", 0.5323, 0.8592, 0.8301], ["O", 0.6499, 0.3241, 0.6546], ["Tb", 0.1677, 0.5043, 0.9287], ["O", 0.1704, 0.3214, 0.6497], ["O", 0.2081, 0.7289, 0.8307], ["O", 0.262, 0.5714, 0.7197], ["O", 0.5693, 0.7093, 0.7903], ["O", 0.5894, 0.3732, 0.8535], ["O", 0.709, 0.7553, 0.844], ["Si", 0.8556, 0.2183, 0.9283], ["Tb", 0.7742, 0.4056, 0.7101], ["O", 0.5694, 0.0763, 0.8719], ["O", 0.7796, 0.6579, 0.9028], ["Tb", 0.469, 0.1616, 0.7707], ["O", 0.8011, 0.9513, 0.8017], ["O", 0.3913, 0.829, 0.9221], ["Tb", 0.9525, 0.5932, 0.7802], ["O", 0.9979, 0.4863, 0.6509], ["O", 0.5074, 0.4922, 0.9657], ["O", 0.1831, 0.3394, 0.963], ["O", 0.3955, 0.5759, 0.9186], ["Si", 0.5013, 0.349, 0.9514], ["O", 0.8327, 0.514, 0.8263], ["Si", 0.9527, 0.1865, 0.7372], ["O", 0.0567, 0.8727, 0.826], ["O", 0.6253, 0.8116, 0.9618], ["O", 0.9669, 0.99, 0.6516], ["Si", 0.8215, 0.998, 0.6631]]}, "definitions": "The barrier for holes is the channel's valence edge less the insulator's, and that for electrons is the insulator's conduction edge less the channel's. By our own rule, the glass's valence edge passes over one filled level for every 20 anions, which in oxides usually puts it 0.2 to 0.7 eV under the highest, and with nitrogen can put it further. Its conduction edge passes over up to as many empty levels that are spread over fewer than ten atoms.", "run_times": ["r²SCAN and HSE06 on the channel's crystal in our DFT code (8 atoms): 8 s on 16 vCPUs (Intel Xeon).", "melt, quench and vibrations of the glass with PET-MAD, 6 runs (108 atoms): 1,714 to 2,424 s each on 4 vCPUs (AMD EPYC).", "r²SCAN relaxation of the glass in our DFT code, 6 runs (108 atoms): 284 to 584 s each on 16 vCPUs (Intel Xeon).", "levels of the glass in our DFT code, once with HSE06 and twice with dielectric-dependent PBE0, 6 runs (108 atoms): 328 to 396 s each on 16 vCPUs (Intel Xeon).", "melt and quench of the insulator on the channel with PET-MAD, 10 runs (280 atoms): 717 to 1,621 s each on 16 vCPUs (AMD EPYC, Intel Xeon).", "r²SCAN relaxation of the stack in our DFT code, 10 runs (376 atoms): 238 to 366 s each on 16 vCPUs (Intel Xeon)."]}